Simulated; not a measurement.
{"formula": "CsTlSiSeS2", "space_group": "C2/m", "property": "refractive index and optical absorption", "method": {"name": "r²SCAN+rVV10 by independent particles, moved to HSE06's gap, without excitons, local fields, phonons or spin–orbit coupling", "program": "dft", "known_error": "In our tests on 54 crystals with direct gaps over 1.2 eV, it missed the refractive index measured below the gap by 3% on average, while Abbe numbers were about a quarter too high, and absorption near the edge was often only half the measured."}, "notes": ["If p, d or f levels of Tl form a band edge, spin–orbit coupling mixes them, which can brighten a weak or forbidden transition, though not one that parity forbids, and can shrink the spread between polarisations.", "The onsets share the error of HSE06's gap. In our tests on 150 semiconductors to which it gave 1 to 4 eV, HSE06 missed the measured gap by 0.3 eV on average, and was up to about 1 eV too narrow in ionic ones.", "Coordinates of k are in the reciprocal axes of the conventional cell.", "The remaining notes are on the crystal's structure and ground state.", "The gap in r²SCAN+rVV10 is typically 20 to 30% too narrow, by our tests."], "caution": "Some of these results are doubtful; see the notes after them.", "structure": {"cell": {"a": 13.633, "b": 6.898, "c": 9.928, "beta": 128.33}, "sites": [["Cs", "4i", 0.2156, 0, 0.8385], ["Tl", "4i", 0.4057, 0, 0.6165], ["Si", "4i", 0.1152, 0, 0.1815], ["Se", "4i", 0.1166, 0, 0.4075], ["S", "4g", 0, 0.2333, 0], ["S", "4i", 0.2942, 0, 0.2511]], "relaxed_in": "r²SCAN+rVV10", "starting_structure": "a calculated one from the Open Quantum Materials Database"}, "values": {"refractive_index_at_long_wavelengths": 2.24, "electronic_permittivity": 5.01, "refractive_index_at_589_nm": 2.37, "refractive_index_at_589_nm_by_polarisation": {"at 17° from a": 2.31, "along b": 2.34, "at 55° from c": 2.45}, "birefringence_at_long_wavelengths": 0.113, "birefringence_at_589_nm": 0.143, "abbe_number": 12, "onset_of_direct_absorption_at_1_per_μm_eV": 3.37, "onset_above_band_gap_eV": 0.27, "onset_of_direct_absorption_at_10_per_μm_eV": 3.53, "direct_absorption_at_589_nm_per_μm": 0, "efficiency_of_an_ideal_solar_cell_0.5_μm_thick_by_direct_absorption_percent": 1.7}, "ground_state": {"method": "r²SCAN+rVV10", "program": "dft", "energy_above_hull_meV_per_atom": 0, "magnetic_order": "none"}, "notes_on_the_results": {"notes": ["Every transition is moved up by 0.43 eV, which makes the least direct gap 3.37 eV, as in HSE06. The band gap in HSE06 is 3.11 eV, and without phonons nothing is absorbed between the two.", "The transition across r²SCAN+rVV10's least direct gap, at a point near k = (0.44, 0.44, 0.08), is weak: its Kane energy 2|p|²/m is 0.47 eV, as a mean over polarisations. The first transition at that point whose mean Kane energy is 1 eV or more lies 0.41 eV higher.", "Some polarisation reaches 1 per μm at 3.37 eV, and at 3.47 eV all of them do, a spread of 0.09 eV. The first polarisation lies along b and the last at 14° from a, 90° apart.", "Up to 10 eV, the mean ε₂, smoothed by 0.1 eV, has peaks of 6.3 at 5.1 eV, 6.1 at 6.3 eV and 7.1 at 7.7 eV.", "Sunlight (AM1.5G) offers 1.3 mA/cm² above the band gap of 3.11 eV, of which a film 500 nm thick on a mirror, with no reflection at its front, absorbs 0.7 by direct transitions. With only the radiative loss of a perfect absorber with that gap, a film's efficiency would be 1.7%.", "Spin–orbit coupling, which is left out, narrows the least direct gap by 0.17 eV, and may move the onsets by as much."]}, "run_times": {"this_property": ["HSE06 single point with band energies (12 atoms, 36 k-points, bands at 5 k-points): 12 s on 16 vCPUs (AMD EPYC).", "r²SCAN+rVV10 single point with independent-particle optics (12 atoms, 48 k-points, 119 bands, k·p interpolation between the k-points): 84 s on 4 vCPUs (Intel Xeon).", "r²SCAN+rVV10 single point with independent-particle optics (12 atoms, 48 k-points, 1 k-point for the optics, 27 empty bands): 47 s on 4 vCPUs (Intel Xeon).", "Together these used 12 vCPU-minutes."]}}